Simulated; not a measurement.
{"formula": "AgBi2Se3Cl", "space_group": "P2_1/m", "property": "point defect", "of": {"defect": "interstitial Se"}, "method": {"name": "HSE06 supercell at one k-point, with the atoms held where r²SCAN+rVV10 left them after a search in PBEsol, and corrected for its size", "program": "VASP 6.6.1, with our DFT code for the band gap and the permittivities, and pydefect 0.10.1 for the correction"}, "notes": ["Charges from +2 to −2 were calculated, in a supercell of 56 atoms whose images lie 11.5 Å apart. There, at one mean-value k-point, away from Γ, VASP relaxed 22 defect structures with PBEsol, and then, with r²SCAN+rVV10, the best at each charge that the defect held. A relaxation stops, often at its first step in the second functional, once it is predicted to gain under 4 meV more in the first or 8 meV in the second, and that gain is counted. One that runs out of steps may have up to 50 meV left. The size correction (after Kumagai and Oba) uses a static permittivity of 21 to 115 by axis.", "Only its likeliest places were calculated, so a lower one may have been missed. Only the nearest neighbours are listed, so longer bonds may be left out.", "The remaining notes are on the crystal's structure and ground state.", "r²SCAN+rVV10 puts Cu's and Ag's filled d levels too high, so such a compound's gap is typically 0.6 to 1.1 eV too narrow, and can close.", "With spin–orbit coupling a gap in r²SCAN+rVV10 is usually too narrow, so it needn't be nearer the real one than the gap without."], "caution": "Some of these results are doubtful; see the notes after them.", "values": {"host_band_gap_eV": 1.1, "stable_charges": [2, 0, -2], "further_charges_may_be_stable": true, "transition_levels": [{"charges": "+2/0", "above_valence_band_eV": 0.35, "below_conduction_band_eV": 0.75}, {"charges": "0/-2", "above_valence_band_eV": 1.0, "below_conduction_band_eV": 0.1}]}, "structure": {"cell": {"a": 8.025, "b": 4.105, "c": 11.145, "beta": 104.13}, "sites": [["Ag", "2e", 0.0488, 0.25, 0.4136], ["Bi", "2e", 0.1912, 0.25, 0.9329], ["Bi", "2e", 0.5334, 0.25, 0.3425], ["Se", "2e", 0.0458, 0.25, 0.151], ["Se", "2e", 0.2024, 0.25, 0.6649], ["Se", "2e", 0.69, 0.25, 0.5884], ["Cl", "2e", 0.5948, 0.25, 0.9021]], "relaxed_in": "r²SCAN+rVV10", "starting_structure": "a measured one from the Crystallography Open Database"}, "ground_state": {"method": "r²SCAN+rVV10", "program": "our DFT code", "energy_above_hull_meV_per_atom": 0, "magnetic_order": "none"}, "notes_on_the_results": {"notes": ["VASP then ran HSE06 on four of the defect's structures and on the perfect cell, with the atoms held. Those are the states that were stable in r²SCAN or might become so, and the hybrid hasn't tested any other charge. The valence-band top is the perfect cell's highest level, moved by r²SCAN's step from its k-point to the true top, and the gap of 1.1 eV is HSE06's by our DFT code. These values leave out spin–orbit coupling, which narrows the ground state's gap by 0.23 eV.", "As the Fermi level rises through the gap, the defect's charge goes from +2 to 0, then −2. (+2/0) lies 0.35 eV above the valence-band top and 0.75 eV below the conduction-band bottom. It takes more than one electron at once (negative U), and there the charge +1 lies 0.22 eV higher. (0/−2) lies 1.00 eV above the valence-band top and 0.10 eV below the conduction-band bottom. It takes more than one electron at once, and there the charge −1 lies at most 0.10 eV higher (which is what a free electron adds to the charge of 0), so the size of any negative U isn't known.", "Counting from the valence-band top, the study from r²SCAN+rVV10's energies, in the same gap, has (+2/0) at 0.32 eV; (0/−2) at 0.90 eV.", "At a charge of −2, it has 4 Bi at 2.75 to 3.02 Å and 3 Cl at 2.96 to 3.03 Å. At a charge of 0, it has 1 Se at 2.29 Å and 1 Bi at 2.77 Å, and one Se atom has moved 1.2 Å away from it. At a charge of +2, it has 2 Se at 2.38 to 2.41 Å and 1 Bi at 2.77 Å, and one Bi atom has moved 1.1 Å away from it.", "That near the conduction-band bottom, and at so high a charge, (0/−2) may not lie in the gap at all, given the error of the correction for the cell's size."], "on_the_method": {"known_error": "This sort of defect wasn't checked systematically, but donors' levels deeper than 0.1 eV were 0.3 eV from measured ones on average, and anion vacancies' 0.5 eV."}}, "run_times": {"this_property": ["Our DFT code, r²SCAN single point (14 atoms, 30 k-points): 15 s on 4 vCPUs (AMD EPYC).", "Our DFT code, r²SCAN single point (14 atoms, 120 k-points): 10 s on 16 vCPUs (AMD EPYC).", "Our DFT code, r²SCAN single point with band energies, 2 runs (14 atoms, 70 k-points): 16 s (bands at 79 k-points) and 20 s (bands at 134 k-points) on 16 vCPUs (AMD EPYC).", "Our DFT code, r²SCAN single point with band energies, 3 runs (14 atoms, 70 k-points): from 20 s (bands at 5 k-points) to 22 s (bands at 10 k-points) on 4 vCPUs (AMD EPYC), summing to 63 s.", "Our DFT code, HSE06 single point with band energies (14 atoms, 48 k-points, bands at 6 k-points): 5.1 min on 16 vCPUs (AMD EPYC).", "Our DFT code, HSE06 single point (14 atoms, 48 k-points): 3.6 min on 16 vCPUs (AMD EPYC).", "Our DFT code, r²SCAN single point with band energies (14 atoms, 70 k-points, bands at 4 k-points): 19 s on 4 vCPUs (AMD EPYC).", "Our DFT code, r²SCAN DFPT Γ-point phonons, permittivity and Born charges with their ground state (14 atoms, 70 k-points, 270-point k-mesh for the density and further k-points of its own for the field's response): 5.3 min on 16 vCPUs (AMD EPYC).", "Our DFT code, r²SCAN DFPT Γ-point phonons with their ground state (14 atoms, 240 k-points): 2.6 min on 16 vCPUs (AMD EPYC).", "pydefect, finite-size charge corrections, 20 runs: 2 to 4 s each on 4 vCPUs, summing to 49 s.", "Its runs, timed or not, include those on the perfect crystal, and the semilocal search for the defect's structures."]}}